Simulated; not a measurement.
{"step": "cyclo[C(CH3)CH2CH2CH2CH2]* → cyclo[C(CH3)CH2CH2CH2CH]* + H*", "face": "HfN(100)", "about": "Part of a network of reactions for the thermal atomic layer deposition of HfN on itself. The slab was cut from the crystal at rev-vdW-DF2's lattice (a = 4.529 Å), and is 6.9 Å thick, with its lowest 50% of atoms held and Hf and N outermost. In rev-vdW-DF2 it had the lowest surface energy of 6 endings with the film's own formula, of 6 low-index faces that aren't polar, each in its smallest cell. In rev-vdW-DF2's tests of this slab with Cl, CO and an adatom, a finer k-mesh than the energies' moved an energy of adsorption by up to 0.02 eV (1.1%), a wider cell (where the site was the same) by 0.01 eV (0.6%), and more held layers by 0.07 eV (3.0%), where the percentages are of those energies' mean size. Its low work function can bring the program's warning of density in the vacuum, but 7.5 Å more vacuum moved the energies of NH₃, NH₂ and Br by at most 0.001 eV (0.1% of their binding). Vibrations are taken on a rigid slab, so by the reduced mass the stretch of a bond to one of its N, other than H's, can be a quarter or more too low.", "method": "Plane-wave PAW DFT in our DFT code. rev-vdW-DF2 made the structures and vibrations, from starts that learned potentials proposed, and r²SCAN+rVV10, optB88-vdW and RPBE are single points on those structures. optB88-vdW is close kin to rev-vdW-DF2, so their agreement shows little, and RPBE has no dispersion, so it binds large fragments too weakly. A star marks what is adsorbed. Each fragment is alone in its cell on a clean face, where a film that grows is crowded and rough. Energies are electronic, with no zero-point energy unless they say so. The slab is Hf40N40, with its lowest 40 atoms held, in a cell of 1.03 nm² by 25 Å, with a dipole correction. Its k-mesh is 2×2 shifted for structures and 3×3 for energies, which are extrapolated from a Gaussian smearing of 0.2 eV. Each energy had a search for lower electronic states. rev-vdW-DF2's also tested for a magnet, and the other methods have spin only where it found one. Wavenumbers are with the slab held still, so by the reduced mass the stretch of a bond to one of its atoms is too low, by up to about half where that atom is much the lighter. Reactants and products are each at their lowest found, and apart, from runs that aren't among those timed here. Atoms count as bonded within 1.22 times the sum of their covalent radii plus 0.1 Å, and hollows of different stacking aren't told apart.", "search": "The learned potential PET-MAD began 18 scans and 40 guesses with the bonds half made, and refined the lowest, which it also tried at 24 other places. Another learned potential climbed from 32 copies of the lowest tops. DFT tried 4 of the lowest paths, and a lower one may exist. Moves between sites and conformers are taken to be faster than the step. One calculator jumped between all these structures, which is the likely cause of any warning on its trajectory's energy.", "known_errors": ["Against 15 barriers of small molecules on Ru, Rh, Ir and NiAl, derived from measurements (three are those of functionals that match molecular beams, one of them RPBE), the mean absolute error was 0.41 eV (46% of the mean size) in rev-vdW-DF2, 0.50 (55%) in r²SCAN+rVV10, 0.35 (39%) in optB88-vdW and 0.16 (18%) in RPBE. On average rev-vdW-DF2 put the 7 from the gas 0.56 eV (77%) too low, the 5 splittings on the surface 0.29 eV (31%) too low and the 3 recombinations 0.28 eV (22%) too high. In rev-vdW-DF2, 29 differences between them of over 0.2 eV (0.87 on average) were 58% off, and 86% had the right sign. So rev-vdW-DF2 missed our pass mark (0.2 eV and 25%, with differences under 50% off and 85% right in sign). RPBE met it. Trends between faces are barely tested. No measured case had a halogen, a precursor or a large ligand, or was on Mo or a silicide.", "A random 162 steps were searched again on PET-MAD alone, about three times as hard and from another seed. In rev-vdW-DF2 its top was over 0.1 eV lower (about 14% of a typical barrier) in 24, and that much higher in 11. Only 10 of the lower ones were converged saddles that lead to the products, and those were at most 0.5 eV lower.", "As a test of the program alone, VASP made r²SCAN+rVV10 single points on the same structures for 1099 steps of smaller fragments without spin. Its barriers differed from our DFT code's by a mean 0.004 eV (0.6% of their mean size), and by at most 0.03."], "outcome": "The top is a saddle that was converged on DFT's forces, with a negative curvature along its mode. DFT relaxations from its two sides gave the structures before and after it. Those could stop at 0.05 eV/Å, so either may be a shelf and no true minimum.", "top_above_the_reactants_eV": {"rev-vdW-DF2": 1.16, "r²SCAN+rVV10": 1.26, "optB88-vdW": 1.15, "RPBE": 1.18, "range": "0.11 eV, 9% of their mean size (0.11 eV without RPBE)"}, "reaction_energy_eV": {"rev-vdW-DF2": 0.24, "r²SCAN+rVV10": -0.05, "optB88-vdW": 0.1, "RPBE": 0.16, "range": "0.29 eV, 211% of their mean size (0.29 eV without RPBE)", "signs": "differ"}, "rates": {"about": "By transition-state theory, at kT/h over the highest in free energy of the top and the two sides, with no tunnelling, diffusion or count of equivalent paths. Where two fragments meet, a constant is per site, and is to be multiplied by both coverages. The adsorbate's atoms vibrate harmonically on a rigid slab, with imaginary modes and those under 50 cm⁻¹ raised to that, which understates the entropy of what is loosely bound.", "°C": [200, 300, 400], "forward": {"rev-vdW-DF2_zero_point_change_to_the_top_eV": -0.14, "rev-vdW-DF2_prefactor_over_the_top_at_300_°C_per_s": "1.4e+13", "log10_rate_constant_per_s": {"rev-vdW-DF2": [2.2, 4.2, 5.6], "r²SCAN+rVV10": [1.1, 3.2, 4.8], "optB88-vdW": [2.3, 4.2, 5.6], "RPBE": [1.9, 4.0, 5.4], "range": [1.2, 1.0, 0.8], "range_without_RPBE": [1.2, 1.0, 0.8]}}, "backward": {"rev-vdW-DF2_zero_point_change_to_the_top_eV": 0.06, "rev-vdW-DF2_prefactor_over_the_top_at_300_°C_per_s": "2.4e+13", "log10_rate_constant_per_s": {"rev-vdW-DF2": [2.9, 4.7, 6.0], "r²SCAN+rVV10": [-1.3, 1.3, 3.1], "optB88-vdW": [1.5, 3.6, 5.1], "RPBE": [1.8, 3.9, 5.3], "range": [4.2, 3.4, 2.9], "range_without_RPBE": [4.2, 3.4, 2.9]}}}, "in_rev-vdW-DF2": {"apart": {"cyclo[C(CH3)CH2CH2CH2CH2]*": "C to 1 Hf", "cyclo[C(CH3)CH2CH2CH2CH]*": "C to 1 Hf (×2)", "H*": "H to 1 Hf"}, "along_the_path": {"before": {"eV_against_the_top_on_the_structures_mesh": -1.14, "parting_C15–H17_Å": 1.12, "bonded": "C to 1 Hf"}, "top": {"eV_against_the_top_on_the_structures_mesh": 0.0, "parting_C15–H17_Å": 1.83, "bonded": "C to 1 Hf; H to 1 Hf"}, "after": {"eV_against_the_top_on_the_structures_mesh": -0.89, "parting_C15–H17_Å": 3.23, "bonded": "C to 1 Hf; H to 1 Hf"}}, "at_the_top": {"bonds_to_the_slab_Å": {"C5–Hf(s)": [2.72], "H17–Hf(s)": [1.95]}, "own_bonds_Å": {"C1–C5": 1.52, "C5–C6": 1.54, "C6–C9": 1.53, "C9–C12": 1.54, "C5–C15": 1.4, "C12–C15": 1.51}, "bader_charge_e": -0.71, "bader_charges_e": {"C1": 0.01, "C5": -0.2, "C6": 0.03, "C9": 0.05, "C12": 0.05, "C15": -0.01}, "work_function_eV": {"clean": 2.87, "with_it": 2.7}, "d_band_centre_of_the_bonded_atoms_when_clean_eV": 1.44, "largest_move_of_a_slab_atom_Å": 0.14, "wavenumbers_cm-1": "638i 44 71 83 131 161 172 236 254 281 325 417 545 597 665 773 815 854 880 906 931 982 990 1013 1029 1079 1106 1167 1189 1219 1244 1252 1287 1322 1386 1392 1409 1429 1439 1446 1518 2827 2849 2851 2885 2899 2912 2951 2975 2997 3087", "structure_Å": "C1 0.00 0.00 2.86; H2 -0.16 0.21 3.94; H3 -0.99 -0.08 2.39; H4 0.52 0.89 2.46; C5 0.84 -1.25 2.66; C6 0.26 -2.60 3.12; H7 -0.20 -2.46 4.12; H8 -0.53 -3.02 2.47; C9 1.49 -3.51 3.24; H10 1.36 -4.33 3.95; H11 1.70 -3.97 2.25; C12 2.63 -2.55 3.60; H13 3.62 -2.87 3.23; H14 2.72 -2.46 4.70; C15 2.18 -1.21 3.06; H16 2.62 -0.29 3.44; H17 3.57 -0.90 1.90; Hf(s) 0.85 -1.65 -0.03; Hf(s) 3.88 -0.65 -0.01"}}, "run_times": ["a search for a fragment's poses with the learned potential PET-MAD (97 atoms): 673 s on 16 vCPUs (Intel Xeon).", "a search for a step's saddles with the learned potential PET-MAD (97 atoms): 463 s on 16 vCPUs (Intel Xeon).", "rev-vdW-DF2 search for a saddle and its ends in our DFT code, with the learned potential PET-MAD choosing the steps, 2 runs (97 atoms): 1,326 to 1,921 s each on 16 vCPUs (Intel Xeon).", "rev-vdW-DF2 relaxation of a slab in our DFT code (80 atoms): 41 s on 16 vCPUs (AMD EPYC).", "rev-vdW-DF2 single point on a slab in our DFT code, with a search for lower electronic states, 3 runs (80 to 97 atoms): 50 to 794 s each on 16 vCPUs (AMD EPYC, Intel Xeon).", "r²SCAN+rVV10 single point on a slab in our DFT code, with a search for lower electronic states, 2 runs (80 to 97 atoms): 185 to 290 s each on 16 vCPUs (AMD EPYC, Intel Xeon).", "optB88-vdW single point on a slab in our DFT code, with a search for lower electronic states, 2 runs (80 to 97 atoms): 68 to 76 s each on 16 vCPUs (AMD EPYC, Intel Xeon).", "RPBE single point on a slab in our DFT code, with a search for lower electronic states, 2 runs (80 to 97 atoms): 60 to 74 s each on 16 vCPUs (AMD EPYC).", "searches for saddles and their ends with a learned potential, and not DFT (97 atoms): 19 s on one shared H100.", "rev-vdW-DF2 force constants of an adsorbate by finite differences in our DFT code, 3 runs (97 atoms): 446 to 926 s each on 16 vCPUs (AMD EPYC, Intel Xeon)."]}